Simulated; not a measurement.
{"formula": "V5Fe3", "space_group": "P4/mmm", "property": "plasma frequency and Fermi velocity", "method": {"name": "r²SCAN", "program": "The DFT code and BoltzTraP2 26.3.1", "known_error": "In our tests on 28 metals, its plasma frequencies missed the measured ones by 13% in the median and were mostly too high, most of all in the magnets Fe and FeSn, at 1.7 and 2.6 times the measured."}, "notes": ["BoltzTraP2 interpolated the bands from 8976 irreducible k-points. The sums over the Fermi surface are at 300 K, without spin–orbit coupling. The plasma frequency is Drude's, unscreened. All electrons are taken to have one mean free path λ, which isn't calculated. Correlations that make electrons heavier are left out.", "These are the figures of the magnetic order that is given, and can change much with that order.", "The remaining notes are on the crystal's structure and ground state.", "r²SCAN puts the magnetic metals Cr, Fe and Co too low in energy beside many of their compounds, so one that has been made can seem unstable, most of all where that element is among its competing phases.", "r²SCAN can give a metal moments that are too large, or that the real one lacks, and can choose the wrong order."], "values": {"plasma_frequency_eV": 3.66, "rms_fermi_velocity_1e5_m_per_s": 2.94, "resistivity_times_mean_free_path_1e-16_ohm_m2": 12.6, "lowest_plasma_frequency_eV": 2.36, "highest_plasma_frequency_eV": 4.16, "resistivity_times_mean_free_path_along_best_axis_1e-16_ohm_m2": 9.72, "resistivity_times_mean_free_path_along_worst_axis_1e-16_ohm_m2": 30.2, "spin_polarisation_of_current_percent": 22}, "structure": {"cell": {"a": 2.961, "c": 11.669}, "sites": [["V", "1a", 0, 0, 0], ["V", "2g", 0, 0, 0.248], ["V", "2h", 0.5, 0.5, 0.3762], ["Fe", "1b", 0, 0, 0.5], ["Fe", "2h", 0.5, 0.5, 0.1246]], "relaxed_in": "r²SCAN", "starting_structure": "a calculated one from the Alexandria database"}, "ground_state": {"method": "r²SCAN", "program": "dft", "energy_above_hull_meV_per_atom": 19, "magnetic_order": "ferrimagnetic"}, "notes_on_the_results": {"notes": ["The plasma frequency is 4.16 eV in the ab plane and 2.36 along c, with a root mean square of 3.66.", "The resistivity times λ is 9.72 × 10⁻¹⁶ Ω m² in the ab plane and 30.2 along c, with a harmonic mean of 12.6.", "The mean plasma frequency is 2.85 eV for the majority spin and 2.29 eV for the minority spin, which add in squares. In these sums the two spins have 0.36 and 0.40 states per eV and atom, with root-mean-square velocities of 3.33 and 2.53 × 10⁵ m/s. With one relaxation time, the current's spin polarisation is 22%, in favour of the majority spin."]}, "run_times": {"this_property": ["r²SCAN single point with band energies, 28 runs (8 atoms, 864 k-points, spin-polarised): from 12 s (bands at 84 k-points) to 27 s (bands at 198 k-points) on 16 vCPUs, summing to 9.7 min.", "BoltzTraP2, band interpolation and Boltzmann transport, 4 runs (8 atoms, 15 bands): from 7 s (84 irreducible k-points) to 18 s (1,224 irreducible k-points) on 4 vCPUs (AMD EPYC), summing to 40 s.", "BoltzTraP2, band interpolation and Boltzmann transport, 2 runs (8 atoms, 15 bands): 66 s (3,312 irreducible k-points) and 7.1 min (8,976 irreducible k-points) on 32 vCPUs (AMD EPYC).", "Together these used 7.0 vCPU-hours."]}}